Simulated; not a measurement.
{"formula": "BaMoF7", "space_group": "P2_1/m", "property": "electric field gradients and quadrupole couplings", "method": {"name": "r²SCAN+U (U = 2.7 eV on Mo)", "program": "dft", "known_error": "In our tests on 74 crystals, none a known magnet or with a U, 83 quadrupole couplings lay typically 10% from the measured ones, but small ones can be far off, and in four salts with nearly degenerate d orbitals Fe's Mössbauer splittings were mostly 1.6 to 3 times too large."}, "notes": ["The gradients are for atoms at rest. Vzz is the tensor's principal value of largest size. A coupling is the size of eQVzz/h, for the isotope's tabulated quadrupole moment Q (Stone, IAEA, INDC(NDS)-0833, 2021). A site's number counts its element's sites in the structure's order.", "The gradients are those of the magnetic state, whose order, uneven filling of the orbitals or slight distortion can give a site a gradient or an asymmetry that the structure's symmetry forbids. Where it makes a site's atoms differ, the largest is given. An NQR line leaves out the hyperfine field of that order, which would split it.", "The remaining notes are on the crystal's structure and ground state.", "The gap in r²SCAN+U may be too narrow, but a U on Mo or W can also open a gap in a crystal that is really a metal.", "r²SCAN+U can choose the wrong magnetic order, or give one to a crystal that really has none.", "A U can give moments to a compound with one d electron that really has none, as it does the metal SrVO₃, and VO₂, whose ions really pair."], "caution": "Some of these results are doubtful; see the notes after them.", "values": {"sites": {"Ba": {"Vzz_1e21_V_per_m2": -3.42, "asymmetry": 0.98, "isotope": "137Ba", "quadrupole_coupling_size_MHz": 19.5, "highest_NQR_line_MHz": 11.2}, "Mo": {"Vzz_1e21_V_per_m2": 20.8, "asymmetry": 0.08, "isotope": "95Mo", "quadrupole_coupling_size_MHz": 11.1, "highest_NQR_line_MHz": 3.31}, "F1": {"Vzz_1e21_V_per_m2": 14.1, "asymmetry": 0.01}, "F2": {"Vzz_1e21_V_per_m2": 12.0, "asymmetry": 0.6}, "F3": {"Vzz_1e21_V_per_m2": 14.2, "asymmetry": 0.24}, "F4": {"Vzz_1e21_V_per_m2": 10.6, "asymmetry": 0.57}, "F5": {"Vzz_1e21_V_per_m2": 11.5, "asymmetry": 0.69}}}, "structure": {"cell": {"a": 5.006, "b": 7.483, "c": 6.909, "beta": 94.16}, "sites": [["Ba", "2e", 0.0351, 0.25, 0.3015], ["Mo", "2e", 0.4556, 0.25, 0.776], ["F", "2e", 0.1513, 0.25, 0.9329], ["F", "2e", 0.5789, 0.25, 0.5125], ["F", "2e", 0.6144, 0.25, 0.0428], ["F", "4f", 0.1984, 0.0802, 0.6439], ["F", "4f", 0.3272, 0.5408, 0.2062]], "relaxed_in": "r²SCAN+U (U = 2.7 eV on Mo)", "starting_structure": "a guess, made by putting other elements into another crystal's structure, and relaxing or resizing it with learned potentials"}, "ground_state": {"method": "r²SCAN+U", "program": "dft", "energy_above_hull_meV_per_atom": 0, "magnetic_order": "ferromagnetic", "kind_of_order_is_decided_in_this_method": false}, "notes_on_the_results": {"notes": ["Where the asymmetry is near 1, Vzz's sign and axis say little.", "The remaining notes are on the crystal's structure and ground state.", "Learned potentials relaxed some other structures of this formula and put them higher, and DFT didn't calculate them, so one may still be lower.", "The magnetic order is undecided, since the lowest states are too close to rank with confidence.", "The gap depends on the order: in r²SCAN+U and on the same k-points, another state, with opposed spins and no net moment, has a gap that is 0.06 eV wider.", "The electrons with a U may settle in several states, and this is the lowest that a search found in this cell."]}, "run_times": {"this_property": ["r²SCAN+U single point with electric field gradients (18 atoms, 160 k-points, spin-polarised): 34 s on 16 vCPUs (AMD EPYC)."]}}